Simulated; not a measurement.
{"formula": "BaCaPd2", "space_group": "R-3m", "property": "orbital make-up of the electronic states", "method": {"name": "r²SCAN, with Löwdin's projections of the states", "program": "our DFT code", "known_error": "In our tests on 61 crystals, our DFT code and VASP agreed within 0.05 eV on a centre and 1 point on a share nine times in ten, but another choice of orbitals often changes a share by 10 to 60% of itself, and typically moves a centre by 0.1 eV, or by 0.3 for an early metal's d and 0.7 for a metal's p."}, "notes": ["Our DFT code projects the states on free atoms' orbitals, made orthogonal by Löwdin's method, and our own script averages over energy, so counts and shares are approximate.", "A shell's centre is the mean energy of the middle 80% of its filled states, over all its element's atoms, and its marks are the means around their 10% and 90% points. Its count includes its share of the bonds, so a formally empty shell has one too.", "Energies are from the Fermi level, and states are counted down to −12 eV, or −17 for Ba 5p. A shell may have gaps between its marks, so its centre is a mean and needn't be a level. Weight in a distant band can pull a mark far out, and the centre too.", "Densities of states are of both spins, and are converged to about 5%, except beside narrow peaks and in dips. Those at the Fermi level are averaged over about 0.1 eV, so beside a steep edge they take in its tail.", "The rest of the states lies in shells that aren't named, such as most elements' outer s, or in no orbital, as between the atoms. Most metals' empty p shells aren't projected on, so their neighbours' counts and shares take in part of that weight.", "The empty d shells of Ba and Ca are projected on for the shares, and not for the counts.", "The d shells of Ba and Ca are wide enough to take in part of the neighbours' states, so their weight at the Fermi level can be too high.", "These states are calculated without spin–orbit coupling, which would split Ba 5p."], "structure": {"cell": {"a": 4.852, "c": 16.389}, "sites": [["Ba", "3a", 0, 0, 0], ["Ca", "3b", 0, 0, 0.5], ["Pd", "6c", 0, 0, 0.2074]], "relaxed_in": "r²SCAN", "starting_structure": "a calculated one from the Alexandria database"}, "values": {"filled_shells": {"Ba 5p": {"electrons_per_atom": 6.0, "centre_eV": -13.63, "lower_mark_eV": -13.7, "upper_mark_eV": -13.6}, "Pd 4d": {"electrons_per_atom": 9.7, "centre_eV": -2.39, "lower_mark_eV": -3.1, "upper_mark_eV": -1.7}}, "states_at_the_fermi_level_per_eV_per_atom": 0.23, "mean_states_per_eV_per_atom_in_ranges_from_the_fermi_level": {"−1.5 to 0 eV": 0.46, "−0.3 to 0 eV": 0.21, "0 to 0.3 eV": 0.32, "0 to 1.5 eV": 0.53}, "shares_at_the_fermi_level_percent": {"Ba 5d": 36, "Ca 3d": 17, "Pd 4d": 10, "the rest": 37}, "states_at_the_fermi_level_per_eV_per_atom_of_its_element": {"Ba 5d": 0.32, "Ca 3d": 0.16, "Pd 4d": 0.046}}, "ground_state": {"method": "r²SCAN", "program": "our DFT code", "energy_above_hull_meV_per_atom": 93, "magnetic_order": "none"}, "notes_on_the_results": {"notes": ["Within 1.5 eV of the Fermi level the density of states, per eV and atom and averaged over about 0.1 eV, is highest (0.92) at +1.40 eV. Within 1.5 eV of the Fermi level it is lowest (0.19) at −0.10 eV."]}, "run_times": {"this_property": ["Our DFT code, r²SCAN single point with density of states, 2 runs (4 atoms, 9×9×9 k-mesh, 16×16×16 k-mesh for the density of states): 31 to 50 s each on 4 vCPUs (Intel Xeon).", "Of these, the runs added for the analysis of the shells (methods run: r²SCAN) used 2.1 vCPU-minutes.", "Of these, the runs added for the analysis of the Fermi level (methods run: r²SCAN) used 3.3 vCPU-minutes.", "A calculation may also rest on runs that weren't added for it."]}}